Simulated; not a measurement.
{"formula": "K2Cr2HAsO10", "space_group": "P3_221", "property": "band gap", "method": {"name": "HSE06, without phonons or spin–orbit coupling, but for the values that name the coupling", "program": "dft", "known_error": "We have no test on chromates, and in our tests on 35 oxides of other early transition metals with wide gaps, HSE06 lay 1.0 eV above the measured edge of absorption on average."}, "notes": ["The chromate ion also absorbs light below this gap, by an excitation within the ion, so the gap is no edge of absorption."], "caution": "The crystal's structure or ground state is in some doubt; see the notes after the results.", "structure": {"cell": {"a": 7.653, "c": 14.347}, "sites": [["K", "3a", 0.4463, 0, "2/3"], ["K", "3b", 0.3578, 0, "1/6"], ["Cr", "6c", 0.0122, 0.4308, 0.5933], ["H", "3a", 0.062, 0, "2/3"], ["As", "3b", 0.8698, 0, "1/6"], ["O", "6c", 0.0482, 0.9591, 0.5853], ["O", "6c", 0.0958, 0.5895, 0.1513], ["O", "6c", 0.1407, 0.6109, 0.6647], ["O", "6c", 0.149, 0.3859, 0.0169], ["O", "6c", 0.1844, 0.3663, 0.5356]], "relaxed_in": "r²SCAN", "starting_structure": "a calculated one from the Materials Project"}, "values": {"band_gap_eV": 4.39, "gap_type": "direct", "valence_top_at": "Γ", "conduction_bottom_at": "Γ", "least_direct_gap_eV": 4.39, "band_gap_with_spin_orbit_eV": 4.39}, "ground_state": {"method": "r²SCAN", "program": "dft", "energy_above_hull_meV_per_atom": 13, "band_gap_eV": 3.12, "magnetic_order": "none"}, "notes_on_the_results": {"notes": ["The valence bands are as high at A, to within 0.01 eV.", "Spin–orbit coupling doesn't change the gap in r²SCAN on this structure, and so is taken not to change HSE06's.", "The remaining notes are on the crystal's structure and ground state.", "Another structure of this formula, a measured one (COD 2014585) in space group P3_1, lies 5 meV per atom below the crystal."]}, "run_times": {"this_property": ["HSE06 single point with band energies (48 atoms, 9 k-points, bands at 5 k-points): 2.1 min on 16 vCPUs (AMD EPYC).", "r²SCAN+SOC single point with band energies (48 atoms, 18 k-points, with a search for the band edges over many further k-points): 2.1 min on 16 vCPUs (AMD EPYC).", "Together these used 67 vCPU-minutes.", "Of these, the runs added for a study of the band edges with spin–orbit coupling (methods run: r²SCAN+SOC) used 33 vCPU-minutes.", "A calculation may also rest on runs that weren't added for it."]}}